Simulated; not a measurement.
{"formula": "Pd3AuSn2", "space_group": "Pmc2_1", "property": "orbital make-up of the electronic states", "method": {"name": "r²SCAN, with Löwdin's projections of the states", "program": "our DFT code", "known_error": "In our tests on 61 crystals, our DFT code and VASP agreed within 0.05 eV on a centre and 1 point on a share nine times in ten, but another choice of orbitals often changes a share by 10 to 60% of itself, and typically moves a centre by 0.1 eV, or by 0.3 for an early metal's d and 0.7 for a metal's p."}, "notes": ["Our DFT code projects the states on free atoms' orbitals, made orthogonal by Löwdin's method, and our own script averages over energy, so counts and shares are approximate.", "A shell's centre is the mean energy of the middle 80% of its filled states, over all its element's atoms, and its marks are the means around their 10% and 90% points. Its count includes its share of the bonds, so a formally empty shell has one too.", "Energies are from the Fermi level, and states are counted down to −12 eV, or −17 for Sn 5s and Sn 5p. A shell may have gaps between its marks, so its centre is a mean and needn't be a level. Weight in a distant band can pull a mark far out, and the centre too.", "Densities of states are of both spins, and are converged to about 5%, except beside narrow peaks and in dips. Those at the Fermi level are averaged over about 0.1 eV, so beside a steep edge they take in its tail.", "The rest of the states lies in shells that aren't named, such as most elements' outer s, or in no orbital, as between the atoms. Most metals' empty p shells aren't projected on, so their neighbours' counts and shares take in part of that weight.", "These states are calculated without spin–orbit coupling, which would split Au 5d and Sn 5p."], "caution": "The crystal's structure or ground state is in some doubt; see the notes after the results.", "values": {"filled_shells": {"Pd 4d": {"electrons_per_atom": 9.4, "centre_eV": -3.24, "lower_mark_eV": -5.1, "upper_mark_eV": -1.7}, "Au 5d": {"electrons_per_atom": 9.7, "centre_eV": -5.09, "lower_mark_eV": -6.5, "upper_mark_eV": -3.0}, "Sn 5s": {"electrons_per_atom": 1.4, "centre_eV": -8.24, "lower_mark_eV": -10.1, "upper_mark_eV": -2.2}, "Sn 5p": {"electrons_per_atom": 2.7, "centre_eV": -4.08, "lower_mark_eV": -6.9, "upper_mark_eV": -0.7}}, "states_at_the_fermi_level_per_eV_per_atom": 0.31, "mean_states_per_eV_per_atom_in_ranges_from_the_fermi_level": {"−1.5 to 0 eV": 0.42, "−0.3 to 0 eV": 0.36, "0 to 0.3 eV": 0.29, "0 to 1.5 eV": 0.33}, "shares_at_the_fermi_level_percent": {"Sn 5p": 36, "Pd 4d": 34, "Sn 5s": 10, "Au 5d": 4, "the rest": 15}, "states_at_the_fermi_level_per_eV_per_atom_of_its_element": {"Pd 4d": 0.21, "Au 5d": 0.081, "Sn 5s": 0.096, "Sn 5p": 0.34}}, "structure": {"cell": {"a": 4.488, "b": 8.234, "c": 5.666}, "sites": [["Pd", "2a", 0, 0.0367, 0], ["Pd", "2a", 0, 0.3119, 0.3399], ["Pd", "2b", 0.5, 0.1921, 0.7163], ["Au", "2b", 0.5, 0.4653, 0.0776], ["Sn", "2a", 0, 0.3477, 0.8246], ["Sn", "2b", 0.5, 0.1309, 0.2497]], "relaxed_in": "r²SCAN", "starting_structure": "a calculated one from the Alexandria database"}, "ground_state": {"method": "r²SCAN", "program": "our DFT code", "energy_above_hull_meV_per_atom": 60, "magnetic_order": "none"}, "notes_on_the_results": {"notes": ["Within 1.5 eV of the Fermi level the density of states, per eV and atom and averaged over about 0.1 eV, is highest (0.59) at the lower end of that range. Within 1.5 eV of the Fermi level it is lowest (0.28) at +1.20 eV.", "The remaining notes are on the crystal's structure and ground state.", "Another structure of this formula, one from the Materials Project in space group P-3m1, lies 14 meV per atom below the crystal."]}, "run_times": {"this_property": ["Our DFT code, r²SCAN single point with density of states (12 atoms, 280 k-points, 1,440-point k-mesh for the density of states): 77 s on 16 vCPUs (Intel Xeon)."]}}